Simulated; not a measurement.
{"formula": "Ba2ZnBi3", "space_group": "Pmm2", "property": "optical response and colour of a metal", "method": {"name": "r²SCAN+rVV10", "program": "dft", "known_error": "In our tests on 21 metals, its reflectance near 633 nm missed the measured one by 4 percentage points in the median, but by 19 to 28 in copper, TiN and AuAl₂, and in an earlier test by 38 in VN."}, "notes": ["The spectrum is that of independent particles, without local fields or spin–orbit coupling. The free electrons' damping isn't calculated, but taken as 0.1 eV. The transitions between bands are smeared by 0.1 eV, and their lifetimes, which would smooth peaks and dips, are left out.", "A reflectance is a flat surface's at normal incidence, and the colour is that of its mirror reflection in daylight. They and ε are means over polarisations. The film is free-standing and has that mean ε, and the sunlight is AM1.5G. The sphere is far smaller than the wavelength, and a value for a range is a mean over photon energy.", "The lowest plasmon is taken as the first energy at which ε₁ rises through zero with an ε₂ under 2, or under 5 if that zero is sharp. The strongest peak of energy loss can lie far higher. Over 8 eV ε₁ often grazes zero, so the plasmon can be many eV wide, and another zero could have counted. Its energy hasn't been tested against measurement."], "structure": {"cell": {"a": 4.667, "b": 4.971, "c": 9.513}, "sites": [["Ba", "1a", 0, 0, 0], ["Ba", "1c", 0.5, 0, 0.4948], ["Zn", "1b", 0, 0.5, 0.6649], ["Bi", "1b", 0, 0.5, 0.3785], ["Bi", "1d", 0.5, 0.5, 0.1446], ["Bi", "1d", 0.5, 0.5, 0.8083]], "relaxed_in": "r²SCAN+rVV10", "starting_structure": "a calculated one from the Alexandria database"}, "values": {"unscreened_plasma_energy_of_free_electrons_eV": 2.88, "least_unscreened_plasma_energy_over_polarisations_eV": 2.01, "polarisation_of_plasmon_and_onset": "along c", "lowest_plasmon_eV": 9.74, "interband_onset_eV": null, "reflectance_percent": {"450 nm": 47, "550 nm": 47, "633 nm": 45, "650 nm": 45}, "permittivity_at_633_nm": {"ε1": 3.5, "ε2": 14}, "interband_ε2": {"0.5 eV": 8.8, "0.75 eV": 12, "1 eV": 18, "1.25 eV": 16, "1.5 eV": 19, "2 eV": 14, "3 eV": 12, "5 eV": 6.8}, "colour_CIELAB": {"L*": 74, "a*": 0, "b*": 0, "C*": 1}, "sunlight_absorbed_by_an_opaque_piece_percent": 55, "daylight_through_a_10_nm_film_percent": 31, "width_of_hyperbolic_range_eV": 0.0, "absorption_of_a_small_sphere_in_water_um2_per_um3": {"400 to 700 nm": 13, "700 to 1350 nm": 4.1}, "mean_interband_ε2_from_800_to_2500_nm": 15}, "ground_state": {"method": "r²SCAN+rVV10", "program": "dft", "energy_above_hull_meV_per_atom": 109, "magnetic_order": "none"}, "notes_on_the_results": {"notes": ["The free electrons' plasma energy is 2.88 eV (2.6 along a, 2.0 along b and 3.7 along c). The plasmon is given for light polarised along c, where the crystal conducts best. That polarisation's ε₁ first rises through zero at 0.61 eV, but with an ε₂ of 27 that is too damped to count as a plasmon. The lowest zero that is sharp, or has little loss, is the plasmon at 9.74 eV.", "Up to 8 eV, the mean ε₂ of the transitions between bands has a local peak of 19 at 1.6 eV. For light polarised along c, the ε₂ of the transitions between bands is already over 1 at 0.3 eV, the lowest energy that is looked at, so no onset is given. A clear window, in which it stays under 1 just above the plasmon, is looked for only where the plasmon lies under 5 eV.", "At 633 nm, by axis, ε is 11 + 15i along a, 9.4 + 3.5i along b and −9.9 + 25i along c. Depending on the polarisation, it reflects 43% along a, 28% along b and 65% along c, a contrast of 38 points by the unrounded values.", "Between 0.5 and 5 eV, a small sphere of it in water absorbs with its most prominent peak at 0.61 eV, where its cross-section for each volume is 6.6 μm² per μm³ and ε is −2.8 + 4.5i for the polarisation that absorbs most. By 5 eV that cross-section has risen further, to 81. The sphere's plasmon needs ε₁ near −3.5 and a small ε₂.", "From 1.63 eV to 5.16 eV, ε₁ is negative for one polarisation and positive for another, and that is the widest of several such stretches. But to count as hyperbolic it has to be larger in size than ε₂ in both, and no such range is 0.05 eV wide. Within that stretch it comes nearest at 3.44 eV, where ε is −1.4 + 12i along a, 5.4 + 7.0i along b and −6.0 + 7.9i along c.", "The remaining notes are on the crystal's structure and ground state.", "Spin–orbit coupling takes the ground state's density of states at the Fermi level from 0.54 to 0.68 per eV per atom."]}, "run_times": {"this_property": ["r²SCAN+rVV10 single point with independent-particle optics (6 atoms, 294 k-points, 147-point k-mesh for the optics, 109 bands, k·p interpolation between the k-points): 3.6 min on 4 vCPUs (Intel Xeon)."]}}